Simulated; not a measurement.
{"material": "AlN with Mg on 12.5% of the cation sites and Ge on 12.5% of the cation sites, stress-free", "series": ["AlN with 6 Mg on cation sites and 6 X on cation sites, in a cell of 48 formula units, stress-free: the element X changes", "AlN with 6 X on cation sites and 6 Ge on cation sites, in a cell of 48 formula units, stress-free: the element X changes", "AlN with n Mg on cation sites and n Ge on cation sites, in a cell of 48 formula units, stress-free: the number n changes"], "method": "Plane-wave PAW DFT in our DFT code, with static nuclei, in a neutral periodic cell of 48 formula units, Al36Mg6Ge6N48. Structures were searched with the learned potential PET-MAD, which also proposed the steps, and relaxed on r²SCAN+rVV10's forces at the k-point (¼, ¼, ¼). Values in r²SCAN, PBEsol and LDA are each relaxed again in that functional, on its own lattice, and HSE06's are single points on the r²SCAN+rVV10 structures. Energies, gaps and charges are taken on four k-points that include Γ, after a search for lower electronic states, which also tries spin in the main method, and in the others if the gap is narrow. A gap is between the last filled and the first empty level there, a defect's included. The smooth cutoff is centred at 570 eV, or 510 eV in HSE06. The cell's size and c/a are free, and it keeps its hexagonal or cubic shape. The cations are in one fixed quasi-random arrangement. Coordinations are Hoppe's effective ones, with their weighted bond lengths. The layered structure is the wurtzite's own cell, relaxed with each column's mean buckling held at zero, so it needn't be a minimum. Rock salt and zinc blende have a quasi-random arrangement of their own. Two cells' levels are lined up by the mean electrostatic potential at their N atoms. There is no vibrational, surface or interface energy.", "known_errors": ["The checks against measurements give mean differences, for r²SCAN+rVV10 unless another method is named. Our marks were set beforehand. A value's is in brackets, and changes between compositions or stresses have to be within 50% of their size, with 80% going the right way.", "The lattice constant a, against AlScN and GaScN films: 0.8% off on 13 values (mark 1%); the changes are 31% off; 9 of 9 go the right way. This met our marks.", "The ratio c/a, against AlScN, AlBN, GaScN and ZnMgO films: 0.9% off on 20 values (mark 1.5%); the changes are 33% off; 12 of 12 go the right way. This met our marks.", "The HSE06 gap, against AlScN, AlBN, AlYN and ZnMgO films: 12% off on 13 values (mark 10%); the changes are 39% off; 7 of 8 go the right way. This missed our marks.", "The dopant's share past which rock salt is lower than wurtzite, against where it first appears in films: 33% off on 4 values (mark 25%). This missed our marks. It's 49% against 35 to 40% in AlScN, 37% against 58% in ZnMgO, and 19% against 30% in AlCrN.", "Other dopants weren't checked, nor the effects of vacancies or strain.", "VASP's r²SCAN+rVV10 differs by 1% on 7 energies (of 339 meV per formula unit on average).", "In undoped crystals, on 33 energies (of 350 meV per formula unit on average), the differences from the RPA are 3% for r²SCAN+rVV10, 5% for r²SCAN, 9% for PBEsol, 6% for LDA and 4% for HSE06.", "A doped cell's stress-free phases are searched twice, the second time harder. So a lower form may remain.", "Another quasi-random arrangement of the dopants changed 36 energies between phases by 5% on average, and 27 meV per formula unit at most."], "energy_over_the_wurtzite_phase_meV_per_formula_unit": {"layered hexagonal (held flat)": {"r²SCAN+rVV10": 233.1, "r²SCAN": 243.6, "PBEsol": 200.7, "LDA": 197.9, "HSE06": 233.7, "methods_agree_on_the_sign": "yes"}, "rock salt": {"r²SCAN+rVV10": 317.0, "r²SCAN": 360.5, "PBEsol": 233.6, "LDA": 218.6, "HSE06": 321.6, "methods_agree_on_the_sign": "yes"}, "zinc blende": {"r²SCAN+rVV10": 11.8, "r²SCAN": 12.2, "PBEsol": 10.4, "LDA": 10.0, "HSE06": 15.9, "methods_agree_on_the_sign": "yes"}}, "lowest_of_these": {"r²SCAN+rVV10": "wurtzite", "r²SCAN": "wurtzite", "PBEsol": "wurtzite", "LDA": "wurtzite", "HSE06": "wurtzite"}, "changes": {"from": "AlN, stress-free", "the layered hexagonal (held flat) phase's energy over the wurtzite phase's, in meV per formula unit": {"r²SCAN+rVV10": 15.7, "r²SCAN": 16.2, "PBEsol": 16.0, "LDA": 16.7, "HSE06": 17.8, "methods_agree_on_the_sign": "yes"}, "the rock salt phase's energy over the wurtzite phase's, in meV per formula unit": {"r²SCAN+rVV10": 16.1, "r²SCAN": 18.3, "PBEsol": 24.9, "LDA": 24.6, "HSE06": 31.2, "methods_agree_on_the_sign": "yes"}, "the zinc blende phase's energy over the wurtzite phase's, in meV per formula unit": {"r²SCAN+rVV10": -36.1, "r²SCAN": -36.1, "PBEsol": -34.1, "LDA": -35.1, "HSE06": -36.4, "methods_agree_on_the_sign": "yes"}, "the wurtzite phase's gap, in eV": {"r²SCAN+rVV10": -2.05, "r²SCAN": -2.08, "PBEsol": -1.85, "LDA": -1.96, "HSE06": -1.92, "methods_agree_on_the_sign": "yes"}, "the wurtzite phase's last filled and first empty levels, in eV": {"HSE06": [1.06, -0.87]}}, "phases": {"wurtzite": {"search": "PET-MAD relaxed 51 starts, of which 51 kept this phase, and r²SCAN+rVV10 refined 2.", "r²SCAN+rVV10": {"a_A": 3.137, "c_A": 5.026, "c_over_a": 1.602, "mean_u": 0.3815, "least_and_most_buckling_of_a_column_A": [0.45, 0.67], "volume_per_cation_site_A3": 21.42, "by_element": {"Al": {"coordination": 3.9, "bond_A": 1.888, "bader_charge_e": 2.5}, "Ge": {"coordination": 3.9, "bond_A": 1.875, "bader_charge_e": 2.06}, "Mg": {"coordination": 3.9, "bond_A": 2.033, "bader_charge_e": 1.69}, "N": {"coordination": 3.9, "bond_A": 1.898, "bader_charge_e": -2.34}}}, "r²SCAN": {"a_A": 3.141, "c_A": 5.034}, "PBEsol": {"a_A": 3.147, "c_A": 5.038}, "LDA": {"a_A": 3.121, "c_A": 4.997}, "gap_eV": {"r²SCAN+rVV10": 2.84, "r²SCAN": 2.82, "PBEsol": 2.26, "LDA": 2.46, "HSE06": 3.71}}, "layered hexagonal (held flat)": {"r²SCAN+rVV10": {"a_A": 3.32, "c_A": 4.203, "c_over_a": 1.266, "mean_u": 0.5, "least_and_most_buckling_of_a_column_A": [0.0, 0.0], "volume_per_cation_site_A3": 20.06, "by_element": {"Al": {"coordination": 4.5, "bond_A": 1.946, "bader_charge_e": 2.52}, "Ge": {"coordination": 4.5, "bond_A": 1.926, "bader_charge_e": 2.14}, "Mg": {"coordination": 4.8, "bond_A": 2.072, "bader_charge_e": 1.71}, "N": {"coordination": 4.5, "bond_A": 1.955, "bader_charge_e": -2.37}}}, "r²SCAN": {"a_A": 3.324, "c_A": 4.21}, "PBEsol": {"a_A": 3.333, "c_A": 4.211}, "LDA": {"a_A": 3.307, "c_A": 4.171}, "gap_eV": {"r²SCAN+rVV10": 2.62, "r²SCAN": 2.62, "PBEsol": 2.04, "LDA": 2.08, "HSE06": 3.45}, "last_filled_and_first_empty_levels'_shifts_from_the_wurtzite_phase_eV": {"HSE06": [0.42, 0.16]}}, "rock salt": {"search": "PET-MAD relaxed 51 starts, of which 51 kept this phase, and r²SCAN+rVV10 refined 2.", "r²SCAN+rVV10": {"a_A": 4.081, "volume_per_cation_site_A3": 17.0, "by_element": {"Al": {"coordination": 5.9, "bond_A": 2.03, "bader_charge_e": 2.54}, "Ge": {"coordination": 5.9, "bond_A": 2.011, "bader_charge_e": 2.18}, "Mg": {"coordination": 6.0, "bond_A": 2.113, "bader_charge_e": 1.72}, "N": {"coordination": 5.9, "bond_A": 2.036, "bader_charge_e": -2.39}}}, "r²SCAN": {"a_A": 4.086}, "PBEsol": {"a_A": 4.093}, "LDA": {"a_A": 4.058}, "gap_eV": {"r²SCAN+rVV10": 3.11, "r²SCAN": 3.1, "PBEsol": 2.47, "LDA": 2.56, "HSE06": 3.91}, "last_filled_and_first_empty_levels'_shifts_from_the_wurtzite_phase_eV": {"HSE06": [-0.03, 0.17]}}, "zinc blende": {"search": "PET-MAD relaxed 51 starts, of which 51 kept this phase, and r²SCAN+rVV10 refined 2.", "r²SCAN+rVV10": {"a_A": 4.41, "volume_per_cation_site_A3": 21.44, "by_element": {"Al": {"coordination": 3.9, "bond_A": 1.891, "bader_charge_e": 2.49}, "Ge": {"coordination": 3.9, "bond_A": 1.874, "bader_charge_e": 2.04}, "Mg": {"coordination": 4.0, "bond_A": 2.035, "bader_charge_e": 1.69}, "N": {"coordination": 3.9, "bond_A": 1.9, "bader_charge_e": -2.33}}}, "r²SCAN": {"a_A": 4.415}, "PBEsol": {"a_A": 4.422}, "LDA": {"a_A": 4.386}, "gap_eV": {"r²SCAN+rVV10": 2.99, "r²SCAN": 3.03, "PBEsol": 2.38, "LDA": 2.41, "HSE06": 3.69}, "last_filled_and_first_empty_levels'_shifts_from_the_wurtzite_phase_eV": {"HSE06": [-0.21, -0.23]}}}, "r²SCAN+rVV10_structure_of_the_wurtzite_phase": {"cell_A": [[9.411, 0.0, 0.0], [0.0, 10.867, 0.0], [0.0, 0.0, 10.052]], "fractional_positions": {"Al": "0.9979 0.9976 0.9984; 0.1666 0.2511 0.9995; 0.0021 0.1648 0.2501; 0.1644 0.4130 0.2509; 0.0002 0.9991 0.5013; 0.1658 0.2487 0.5023; 0.0000 0.1667 0.7484; 0.1624 0.4142 0.7480; 0.9999 0.4981 0.9964; 0.9971 0.6662 0.2542; 0.1666 0.9223 0.2536; 0.9992 0.5019 0.5058; 0.1580 0.7539 0.5042; 0.9980 0.6674 0.7475; 0.1655 0.9152 0.7473; 0.3313 0.1659 0.2511; 0.4988 0.4153 0.2500; 0.5000 0.2475 0.5025; 0.3296 0.4986 0.0001; 0.5022 0.7485 0.9929; 0.5020 0.9234 0.2538; 0.5057 0.7546 0.5043; 0.5005 0.9136 0.7512; 0.8347 0.2510 0.9948; 0.6665 0.1637 0.2526; 0.6668 0.9990 0.5018; 0.8334 0.2448 0.5039; 0.6649 0.1674 0.7457; 0.8336 0.4158 0.7489; 0.6702 0.5001 0.9952; 0.8318 0.7529 0.9947; 0.8320 0.9220 0.2538; 0.6678 0.5002 0.5060; 0.8358 0.7536 0.5043; 0.6706 0.6677 0.7485; 0.8353 0.9181 0.7503", "Ge": "0.1663 0.7498 0.9956; 0.4998 0.2537 0.9998; 0.3330 0.6652 0.2510; 0.3305 0.4964 0.5040; 0.8362 0.4138 0.2529; 0.6700 0.6681 0.2536", "Mg": "0.3373 0.9989 0.9932; 0.3335 0.9998 0.4999; 0.3344 0.1649 0.7456; 0.5020 0.4153 0.7482; 0.3330 0.6713 0.7464; 0.6667 0.9992 0.9954", "N": "0.9987 0.0000 0.1891; 0.1635 0.2520 0.1902; 0.9989 0.1669 0.4378; 0.1636 0.4206 0.4378; 0.9995 0.0024 0.6897; 0.1528 0.2555 0.6862; 0.0005 0.1659 0.9413; 0.1649 0.4185 0.9415; 0.9972 0.4996 0.1907; 0.1667 0.7469 0.1905; 0.9965 0.6636 0.4394; 0.1527 0.9094 0.4352; 0.9976 0.5010 0.6923; 0.1520 0.7526 0.6869; 0.0005 0.6640 0.9436; 0.1555 0.9077 0.9401; 0.3334 0.9992 0.2032; 0.5031 0.2522 0.1919; 0.3322 0.1825 0.4353; 0.5000 0.4227 0.4381; 0.3323 0.9856 0.7010; 0.5116 0.2461 0.6810; 0.3357 0.1817 0.9512; 0.5001 0.4220 0.9575; 0.3305 0.5008 0.1944; 0.5014 0.7443 0.1914; 0.3322 0.6656 0.4390; 0.5131 0.9094 0.4365; 0.3210 0.4955 0.6822; 0.5147 0.7496 0.6849; 0.3301 0.6640 0.9546; 0.5036 0.9019 0.9350; 0.6686 0.0015 0.1996; 0.8334 0.2532 0.1892; 0.6685 0.1681 0.4387; 0.8339 0.4152 0.4389; 0.6704 0.0004 0.6916; 0.8344 0.2506 0.6911; 0.6651 0.1816 0.9375; 0.8354 0.4177 0.9413; 0.6711 0.5009 0.1927; 0.8315 0.7496 0.1903; 0.6702 0.6644 0.4375; 0.8343 0.9161 0.4420; 0.6804 0.5063 0.6875; 0.8347 0.7510 0.6911; 0.6697 0.6630 0.9420; 0.8442 0.9110 0.9364"}}, "run_times": ["one phase's search with PET-MAD, and its r²SCAN+rVV10 relaxations in our DFT code, 6 runs (96 atoms): 84 to 199 s each on 8 vCPUs (AMD EPYC 9755, Intel Xeon).", "one route's r²SCAN+rVV10 relaxations and elastic bands in our DFT code, with starts and steps from PET-MAD (96 atoms): 798 s on 8 vCPUs (AMD EPYC 9755).", "r²SCAN+rVV10 single points in our DFT code, with a search for lower electronic states and Bader charges (96 atoms): 406 s on 8 vCPUs (AMD EPYC 9755).", "the phases, bands and saddle relaxed again in r²SCAN, in our DFT code, with steps from PET-MAD (96 atoms): 587 s on 8 vCPUs (AMD EPYC 9755).", "r²SCAN single points in our DFT code, with a search for lower electronic states (96 atoms): 122 s on 8 vCPUs (AMD EPYC 9755).", "the phases, bands and saddle relaxed again in PBEsol, in our DFT code, with steps from PET-MAD (96 atoms): 388 s on 8 vCPUs (AMD EPYC 9755).", "PBEsol single points in our DFT code, with a search for lower electronic states (96 atoms): 58 s on 8 vCPUs (AMD EPYC 9755).", "the phases, bands and saddle relaxed again in LDA, in our DFT code, with steps from PET-MAD (96 atoms): 366 s on 8 vCPUs (AMD EPYC 9755).", "LDA single points in our DFT code, with a search for lower electronic states (96 atoms): 62 s on 8 vCPUs (AMD EPYC 9755).", "HSE06 single points in our DFT code, with a search for lower electronic states (96 atoms): 32 s on one H100."]}